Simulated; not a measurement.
{"formula": "Ba2ScAlO5", "space_group": "Cm", "property": "infrared spectrum", "method": {"name": "r²SCAN, from the harmonic vibrations at Γ and the Born charges", "program": "dft", "known_error": "In our tests of r²SCAN on 200 measured infrared and Raman lines of 41 crystals, half of the frequencies were within 1.6% and nine in ten within 7%, soft ones worst, but no intensity was compared with a measurement."}, "notes": ["By symmetry, the optical modes are 47A′ + 31A″, seen in both Raman and infrared spectra.", "Only a few kinds of bond are examined in naming a mode's motion, so it may also stretch others.", "The lines are at their harmonic, transverse frequencies, and a negative one is imaginary. Stability away from Γ wasn't calculated. Intensities are areas, averaged over directions and for a mole of the formula as it's written. A relative one has the largest as 100. Brackets give the direction of the field that is absorbed. Only the main shares of the kinetic energy are given.", "The remaining notes are on the crystal's structure and ground state.", "The gap in r²SCAN is typically 20 to 30% too narrow, by our tests."], "caution": "Some of these results are doubtful; see the notes after them.", "values": {"infrared_active_lines": 78, "strongest_line_cm-1": null, "as_calculated_for_the_unstable_structure": {"strongest_line_cm-1": 349, "its_intensity_km_per_mol": 510, "total_intensity_km_per_mol": 7186, "highest_polar_longitudinal_frequency_cm-1": 834, "lines": [{"frequency_cm-1": -51, "symmetry": "A″ (∥ b)", "relative_intensity": 0, "raman_active": true, "kinetic_energy": "O 89%"}, {"frequency_cm-1": 44, "symmetry": "A″ (∥ b)", "relative_intensity": 0, "raman_active": true, "kinetic_energy": "O 60%, Ba 31%"}, {"frequency_cm-1": 50, "symmetry": "A″ (∥ b)", "relative_intensity": 0, "raman_active": true, "kinetic_energy": "Ba 51%, O 44%"}, {"frequency_cm-1": 55, "symmetry": "A′ (⊥ b)", "relative_intensity": 0, "raman_active": true, "kinetic_energy": "Ba 71%"}, {"frequency_cm-1": 56, "symmetry": "A″ (∥ b)", "relative_intensity": 0, "raman_active": true, "kinetic_energy": "O 58%, Ba 34%"}, {"frequency_cm-1": 63, "symmetry": "A′ (⊥ b)", "relative_intensity": 4, "raman_active": true, "kinetic_energy": "Ba 63%, O 30%"}, {"frequency_cm-1": 67, "symmetry": "A′ (⊥ b)", "relative_intensity": 1, "raman_active": true, "kinetic_energy": "Ba 83%"}, {"frequency_cm-1": 69, "symmetry": "A″ (∥ b)", "relative_intensity": 2, "raman_active": true, "kinetic_energy": "O 64%, Ba 34%"}, {"frequency_cm-1": 78, "symmetry": "A′ (⊥ b)", "relative_intensity": 17, "raman_active": true, "kinetic_energy": "Ba 76%, O 20%"}, {"frequency_cm-1": 83, "symmetry": "A′ (⊥ b)", "relative_intensity": 9, "raman_active": true, "kinetic_energy": "Ba 85%"}, {"frequency_cm-1": 91, "symmetry": "A″ (∥ b)", "relative_intensity": 0, "raman_active": true, "kinetic_energy": "Ba 80%, O 17%"}, {"frequency_cm-1": 93, "symmetry": "A′ (⊥ b)", "relative_intensity": 1, "raman_active": true, "kinetic_energy": "Ba 92%"}, {"frequency_cm-1": 96, "symmetry": "A″ (∥ b)", "relative_intensity": 0, "raman_active": true, "kinetic_energy": "Ba 69%, O 28%"}, {"frequency_cm-1": 96, "symmetry": "A′ (⊥ b)", "relative_intensity": 12, "raman_active": true, "kinetic_energy": "Ba 87%"}, {"frequency_cm-1": 100, "symmetry": "A′ (⊥ b)", "relative_intensity": 3, "raman_active": true, "kinetic_energy": "Ba 87%"}, {"frequency_cm-1": 103, "symmetry": "A′ (⊥ b)", "relative_intensity": 1, "raman_active": true, "kinetic_energy": "Ba 90%"}, {"frequency_cm-1": 105, "symmetry": "A″ (∥ b)", "relative_intensity": 11, "raman_active": true, "kinetic_energy": "Ba 91%"}, {"frequency_cm-1": 106, "symmetry": "A″ (∥ b)", "relative_intensity": 0, "raman_active": true, "kinetic_energy": "O 90%"}, {"frequency_cm-1": 111, "symmetry": "A″ (∥ b)", "relative_intensity": 3, "raman_active": true, "kinetic_energy": "Ba 52%, O 46%"}, {"frequency_cm-1": 112, "symmetry": "A′ (⊥ b)", "relative_intensity": 7, "raman_active": true, "kinetic_energy": "Ba 93%"}, {"frequency_cm-1": 127, "symmetry": "A′ (⊥ b)", "relative_intensity": 15, "raman_active": true, "kinetic_energy": "Ba 46%, O 41%"}, {"frequency_cm-1": 135, "symmetry": "A″ (∥ b)", "relative_intensity": 59, "raman_active": true, "kinetic_energy": "O 52%, Ba 33%"}, {"frequency_cm-1": 140, "symmetry": "A″ (∥ b)", "relative_intensity": 3, "raman_active": true, "kinetic_energy": "O 94%"}, {"frequency_cm-1": 142, "symmetry": "A′ (⊥ b)", "relative_intensity": 24, "raman_active": true, "kinetic_energy": "O 42%, Ba 38%"}, {"frequency_cm-1": 144, "symmetry": "A′ (⊥ b)", "relative_intensity": 34, "raman_active": true, "kinetic_energy": "O 50%, Ba 32%"}, {"frequency_cm-1": 146, "symmetry": "A′ (⊥ b)", "relative_intensity": 5, "raman_active": true, "kinetic_energy": "O 43%, Ba 37%"}, {"frequency_cm-1": 155, "symmetry": "A′ (⊥ b)", "relative_intensity": 5, "raman_active": true, "kinetic_energy": "O 67%, Ba 27%"}, {"frequency_cm-1": 158, "symmetry": "A″ (∥ b)", "relative_intensity": 6, "raman_active": true, "kinetic_energy": "O 64%, Ba 20%"}, {"frequency_cm-1": 164, "symmetry": "A″ (∥ b)", "relative_intensity": 2, "raman_active": true, "kinetic_energy": "O 97%"}, {"frequency_cm-1": 166, "symmetry": "A′ (⊥ b)", "relative_intensity": 24, "raman_active": true, "kinetic_energy": "O 46%, Ba 29%, Sc 19%"}, {"frequency_cm-1": 188, "symmetry": "A″ (∥ b)", "relative_intensity": 21, "raman_active": true, "kinetic_energy": "O 77%"}, {"frequency_cm-1": 208, "symmetry": "A′ (⊥ b)", "relative_intensity": 3, "raman_active": true, "kinetic_energy": "O 48%, Sc 38%"}, {"frequency_cm-1": 215, "symmetry": "A′ (⊥ b)", "relative_intensity": 0, "raman_active": true, "kinetic_energy": "O 58%, Sc 26%"}, {"frequency_cm-1": 233, "symmetry": "A′ (⊥ b)", "relative_intensity": 8, "raman_active": true, "kinetic_energy": "O 58%, Sc 28%"}, {"frequency_cm-1": 252, "symmetry": "A′ (⊥ b)", "relative_intensity": 6, "raman_active": true, "kinetic_energy": "O 55%, Al 22%, Sc 21%"}, {"frequency_cm-1": 256, "symmetry": "A″ (∥ b)", "relative_intensity": 12, "raman_active": true, "kinetic_energy": "O 70%, Sc 25%"}, {"frequency_cm-1": 277, "symmetry": "A″ (∥ b)", "relative_intensity": 8, "raman_active": true, "kinetic_energy": "O 92%"}, {"frequency_cm-1": 284, "symmetry": "A′ (⊥ b)", "relative_intensity": 7, "raman_active": true, "kinetic_energy": "O 92%"}, {"frequency_cm-1": 295, "symmetry": "A″ (∥ b)", "relative_intensity": 78, "raman_active": true, "kinetic_energy": "O 57%, Sc 41%"}, {"frequency_cm-1": 301, "symmetry": "A″ (∥ b)", "relative_intensity": 0, "raman_active": true, "kinetic_energy": "O 56%, Sc 42%"}, {"frequency_cm-1": 303, "symmetry": "A′ (⊥ b)", "relative_intensity": 12, "raman_active": true, "kinetic_energy": "O 57%, Sc 39%"}, {"frequency_cm-1": 311, "symmetry": "A′ (⊥ b)", "relative_intensity": 45, "raman_active": true, "kinetic_energy": "O 50%, Sc 47%"}, {"frequency_cm-1": 313, "symmetry": "A′ (⊥ b)", "relative_intensity": 64, "raman_active": true, "kinetic_energy": "Sc 49%, O 44%"}, {"frequency_cm-1": 315, "symmetry": "A″ (∥ b)", "relative_intensity": 41, "raman_active": true, "kinetic_energy": "O 72%, Sc 26%"}, {"frequency_cm-1": 323, "symmetry": "A″ (∥ b)", "relative_intensity": 0, "raman_active": true, "kinetic_energy": "O 66%, Sc 31%"}, {"frequency_cm-1": 330, "symmetry": "A′ (⊥ b)", "relative_intensity": 22, "raman_active": true, "kinetic_energy": "Sc 55%, O 33%"}, {"frequency_cm-1": 337, "symmetry": "A″ (∥ b)", "relative_intensity": 10, "raman_active": true, "kinetic_energy": "O 53%, Sc 47%"}, {"frequency_cm-1": 349, "symmetry": "A′ (⊥ b)", "relative_intensity": 100, "raman_active": true, "kinetic_energy": "O 61%, Sc 30%"}, {"frequency_cm-1": 359, "symmetry": "A′ (⊥ b)", "relative_intensity": 17, "raman_active": true, "kinetic_energy": "O 79%, Sc 15%"}, {"frequency_cm-1": 361, "symmetry": "A″ (∥ b)", "relative_intensity": 2, "raman_active": true, "kinetic_energy": "O 97%"}, {"frequency_cm-1": 373, "symmetry": "A′ (⊥ b)", "relative_intensity": 6, "raman_active": true, "kinetic_energy": "O 80%"}, {"frequency_cm-1": 383, "symmetry": "A′ (⊥ b)", "relative_intensity": 10, "raman_active": true, "kinetic_energy": "O 74%, Sc 17%"}, {"frequency_cm-1": 398, "symmetry": "A″ (∥ b)", "relative_intensity": 0, "raman_active": true, "kinetic_energy": "O 82%, Al 17%"}, {"frequency_cm-1": 405, "symmetry": "A″ (∥ b)", "relative_intensity": 0, "raman_active": true, "kinetic_energy": "Al 61%, O 35%", "motion": "stretches Al–O"}, {"frequency_cm-1": 412, "symmetry": "A′ (⊥ b)", "relative_intensity": 5, "raman_active": true, "kinetic_energy": "O 70%, Al 28%"}, {"frequency_cm-1": 441, "symmetry": "A″ (∥ b)", "relative_intensity": 1, "raman_active": true, "kinetic_energy": "O 52%, Al 42%"}, {"frequency_cm-1": 446, "symmetry": "A′ (⊥ b)", "relative_intensity": 0, "raman_active": true, "kinetic_energy": "Al 58%, O 30%"}, {"frequency_cm-1": 453, "symmetry": "A′ (⊥ b)", "relative_intensity": 10, "raman_active": true, "kinetic_energy": "O 53%, Al 27%, Sc 18%"}, {"frequency_cm-1": 461, "symmetry": "A′ (⊥ b)", "relative_intensity": 37, "raman_active": true, "kinetic_energy": "O 78%, Al 17%"}, {"frequency_cm-1": 474, "symmetry": "A″ (∥ b)", "relative_intensity": 23, "raman_active": true, "kinetic_energy": "O 99%", "motion": "stretches Al–O"}, {"frequency_cm-1": 498, "symmetry": "A′ (⊥ b)", "relative_intensity": 8, "raman_active": true, "kinetic_energy": "O 47%, Al 46%"}, {"frequency_cm-1": 522, "symmetry": "A″ (∥ b)", "relative_intensity": 99, "raman_active": true, "kinetic_energy": "Al 67%, O 31%", "motion": "stretches Al–O"}, {"frequency_cm-1": 527, "symmetry": "A′ (⊥ b)", "relative_intensity": 6, "raman_active": true, "kinetic_energy": "O 56%, Al 29%, Sc 16%"}, {"frequency_cm-1": 530, "symmetry": "A′ (⊥ b)", "relative_intensity": 5, "raman_active": true, "kinetic_energy": "O 56%, Al 42%"}, {"frequency_cm-1": 553, "symmetry": "A′ (⊥ b)", "relative_intensity": 35, "raman_active": true, "kinetic_energy": "O 83%, Al 17%", "motion": "stretches Al–O"}, {"frequency_cm-1": 563, "symmetry": "A″ (∥ b)", "relative_intensity": 0, "raman_active": true, "kinetic_energy": "O 93%", "motion": "stretches Al–O"}, {"frequency_cm-1": 576, "symmetry": "A′ (⊥ b)", "relative_intensity": 72, "raman_active": true, "kinetic_energy": "O 78%, Al 21%", "motion": "stretches Al–O"}, {"frequency_cm-1": 611, "symmetry": "A′ (⊥ b)", "relative_intensity": 50, "raman_active": true, "kinetic_energy": "O 72%, Sc 28%"}, {"frequency_cm-1": 630, "symmetry": "A′ (⊥ b)", "relative_intensity": 0, "raman_active": true, "kinetic_energy": "O 88%", "motion": "stretches Al–O"}, {"frequency_cm-1": 640, "symmetry": "A′ (⊥ b)", "relative_intensity": 57, "raman_active": true, "kinetic_energy": "O 71%, Al 28%", "motion": "stretches Al–O"}, {"frequency_cm-1": 669, "symmetry": "A″ (∥ b)", "relative_intensity": 69, "raman_active": true, "kinetic_energy": "O 76%, Sc 24%"}, {"frequency_cm-1": 698, "symmetry": "A′ (⊥ b)", "relative_intensity": 44, "raman_active": true, "kinetic_energy": "O 64%, Al 36%", "motion": "stretches Al–O"}, {"frequency_cm-1": 739, "symmetry": "A′ (⊥ b)", "relative_intensity": 65, "raman_active": true, "kinetic_energy": "O 84%", "motion": "stretches Al–O"}, {"frequency_cm-1": 757, "symmetry": "A″ (∥ b)", "relative_intensity": 51, "raman_active": true, "kinetic_energy": "O 62%, Al 38%", "motion": "stretches Al–O"}, {"frequency_cm-1": 782, "symmetry": "A′ (⊥ b)", "relative_intensity": 5, "raman_active": true, "kinetic_energy": "O 79%, Al 16%", "motion": "stretches Al–O"}, {"frequency_cm-1": 802, "symmetry": "A′ (⊥ b)", "relative_intensity": 20, "raman_active": true, "kinetic_energy": "O 90%", "motion": "stretches Al–O"}, {"frequency_cm-1": 809, "symmetry": "A′ (⊥ b)", "relative_intensity": 10, "raman_active": true, "kinetic_energy": "O 78%, Al 15%", "motion": "stretches Al–O"}, {"frequency_cm-1": 823, "symmetry": "A′ (⊥ b)", "relative_intensity": 12, "raman_active": true, "kinetic_energy": "O 83%", "motion": "stretches Al–O"}]}}, "structure": {"cell": {"a": 10.069, "b": 5.774, "c": 14.472, "beta": 90.61}, "sites": [["Ba", "2a", 0, 0, 0], ["Ba", "2a", 0.0024, 0, 0.2993], ["Ba", "2a", 0.3193, 0, 0.1497], ["Ba", "2a", 0.3504, 0, 0.658], ["Ba", "2a", 0.667, 0, 0.8343], ["Ba", "2a", 0.6768, 0, 0.4601], ["Sc", "2a", 0.008, 0, 0.5373], ["Sc", "2a", 0.3309, 0, 0.9075], ["Sc", "2a", 0.3377, 0, 0.3909], ["Al", "2a", 0.6447, 0, 0.0516], ["Al", "2a", 0.647, 0, 0.2439], ["Al", "2a", 0.9906, 0, 0.7732], ["O", "2a", 0.1653, 0, 0.7881], ["O", "2a", 0.1976, 0, 0.5095], ["O", "2a", 0.489, 0, 0.9925], ["O", "2a", 0.4933, 0, 0.3026], ["O", "2a", 0.9226, 0, 0.6606], ["O", "4b", 0.1182, 0.2871, 0.1475], ["O", "4b", 0.2372, 0.2665, 0.9845], ["O", "4b", 0.242, 0.2673, 0.311], ["O", "4b", 0.4252, 0.2499, 0.8236], ["O", "4b", 0.4386, 0.2415, 0.4714]], "relaxed_in": "r²SCAN", "starting_structure": "a calculated one from the Alexandria database"}, "ground_state": {"method": "r²SCAN", "program": "dft", "energy_above_hull_meV_per_atom": 71, "magnetic_order": "none"}, "notes_on_the_results": {"notes": ["The second strongest line, at 522 cm⁻¹, is 99% as strong as the strongest, so a small error could make them change places. No line or strength counts as a value, since the structure is unstable.", "The Born charges, as means over directions and each element's atoms, are 2.68 for Ba, 3.52 for Sc, 2.74 for Al and −2.32 for O. A line's dipole needn't follow from the mean Born charges, since their principal values run from 1.98 to 3.80 for Ba, from 2.72 to 4.19 for Sc, from 2.21 to 3.23 for Al and from −3.57 to −1.43 for O.", "An imaginary frequency means that in r²SCAN the crystal would distort along that vibration. Moving the atoms along the vibration at 51i cm⁻¹ would lower the space group to P1."]}, "run_times": {"this_property": ["r²SCAN DFPT Γ-point phonons, permittivity and Born charges with their ground state (27 atoms, 50 k-points, further k-points of its own for the field's response): 3.8 min on 16 vCPUs (Intel Xeon)."]}}